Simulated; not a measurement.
{"formula": "KAsTeO6", "space_group": "P312", "property": "Bader charges", "method": {"name": "r²SCAN, with Bader's analysis of the density", "program": "our DFT code", "known_error": "In our tests on over 100 crystals, our DFT code's and VASP's mean charges of an element differed by 0.01 e in the median, and by about 0.3 e at most, in perchlorates, where our DFT code's match a calculation with all the electrons."}, "notes": ["A Bader charge is not an oxidation state: in a salt it's usually smaller, and in an alloy it also counts how the atoms share the space.", "Our own script averages the atoms' charges, and gives any maximum of the density on a bond between two like atoms of a non-metal or metalloid to those atoms.", "The values leave out spin–orbit coupling.", "The remaining notes are on the crystal's structure and ground state.", "The gap in r²SCAN is typically 20 to 30% too narrow, by our tests."], "structure": {"cell": {"a": 5.017, "c": 6.048}, "sites": [["K", "1a", 0, 0, 0], ["As", "1d", "1/3", "2/3", 0.5], ["Te", "1f", "2/3", "1/3", 0.5], ["O", "6l", 0.0132, 0.3881, 0.6758]], "relaxed_in": "r²SCAN", "starting_structure": "a calculated one from the Alexandria database"}, "values": {"mean_charges_e": {"K": 0.9, "As": 2.84, "Te": 3.4, "O": -1.19}, "mean_basin_volumes_Å3": {"K": 20.6, "As": 6.0, "Te": 8.8, "O": 15.3}}, "ground_state": {"method": "r²SCAN", "program": "our DFT code", "energy_above_hull_meV_per_atom": 0, "magnetic_order": "none"}, "notes_on_the_results": {"notes": ["The basins leave out 4% of the cell, where the density is under 0.001 electrons per bohr³."]}, "run_times": {"this_property": ["Our DFT code, r²SCAN single point with Bader charges (9 atoms, 294 k-points): 12 s on 4 vCPUs (AMD EPYC)."]}}